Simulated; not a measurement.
{"formula": "CuGaAl2", "space_group": "P4/mmm", "property": "orbital make-up of the electronic states", "method": {"name": "r²SCAN, with Löwdin's projections of the states", "program": "our DFT code", "known_error": "In our tests on 61 crystals, our DFT code and VASP agreed within 0.05 eV on a centre and 1 point on a share nine times in ten, but another choice of orbitals often changes a share by 10 to 60% of itself, and typically moves a centre by 0.1 eV, or by 0.3 for an early metal's d and 0.7 for a metal's p."}, "notes": ["Our DFT code projects the states on free atoms' orbitals, made orthogonal by Löwdin's method, and our own script averages over energy, so counts and shares are approximate.", "A shell's centre is the mean energy of the middle 80% of its filled states, over all its element's atoms, and its marks are the means around their 10% and 90% points. Its count includes its share of the bonds, so a formally empty shell has one too.", "Energies are from the Fermi level, and states are counted down to −12 eV, or −17 for Ga 4s, Ga 4p and Al 3p. A shell may have gaps between its marks, so its centre is a mean and needn't be a level. Weight in a distant band can pull a mark far out, and the centre too.", "Densities of states are of both spins, and are converged to about 5%, except beside narrow peaks and in dips. Those at the Fermi level are averaged over about 0.1 eV, so beside a steep edge they take in its tail.", "The rest of the states lies in shells that aren't named, such as most elements' outer s, or in no orbital, as between the atoms. Most metals' empty p shells aren't projected on, so their neighbours' counts and shares take in part of that weight."], "structure": {"cell": {"a": 2.791, "c": 7.637}, "sites": [["Cu", "1a", 0, 0, 0], ["Ga", "1b", 0, 0, 0.5], ["Al", "2h", 0.5, 0.5, 0.2177]], "relaxed_in": "r²SCAN", "starting_structure": "a calculated one from the Alexandria database"}, "values": {"filled_shells": {"Cu 3d": {"electrons_per_atom": 9.7, "centre_eV": -4.1, "lower_mark_eV": -5.3, "upper_mark_eV": -3.0}, "Ga 4s": {"electrons_per_atom": 1.2, "centre_eV": -5.46, "lower_mark_eV": -10.5, "upper_mark_eV": -1.0}, "Ga 4p": {"electrons_per_atom": 2.0, "centre_eV": -4.54, "lower_mark_eV": -9.5, "upper_mark_eV": -0.9}, "Al 3p": {"electrons_per_atom": 2.2, "centre_eV": -4.48, "lower_mark_eV": -9.0, "upper_mark_eV": -0.8}}, "states_at_the_fermi_level_per_eV_per_atom": 0.28, "mean_states_per_eV_per_atom_in_ranges_from_the_fermi_level": {"−1.5 to 0 eV": 0.34, "−0.3 to 0 eV": 0.29, "0 to 0.3 eV": 0.27, "0 to 1.5 eV": 0.3}, "shares_at_the_fermi_level_percent": {"Al 3p": 44, "Ga 4p": 18, "Ga 4s": 9, "Cu 3d": 6, "the rest": 22}, "states_at_the_fermi_level_per_eV_per_atom_of_its_element": {"Cu 3d": 0.073, "Ga 4s": 0.1, "Ga 4p": 0.2, "Al 3p": 0.25}}, "ground_state": {"method": "r²SCAN", "program": "our DFT code", "energy_above_hull_meV_per_atom": 107, "magnetic_order": "none"}, "notes_on_the_results": {"notes": ["Within 1.5 eV of the Fermi level the density of states, per eV and atom and averaged over about 0.1 eV, is highest (0.37) at the upper end of that range. Within 1.5 eV of the Fermi level it is lowest (0.26) at +0.45 eV."]}, "run_times": {"this_property": ["Our DFT code, r²SCAN single point with density of states (4 atoms, 845 k-points, 4,761-point k-mesh for the density of states): 14 s on 4 vCPUs (AMD EPYC)."]}}